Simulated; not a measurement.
{"formula": "Mg2HgTe3", "space_group": "Cc", "property": "Seebeck coefficient against doping and temperature", "of": {"carriers": "electrons"}, "method": {"name": "Boltzmann equation at a constant relaxation time, on r²SCAN's bands with spin–orbit coupling and without rVV10", "program": "The DFT code and BoltzTraP2 26.3.1", "known_error": "In our only tests with gaps over 1 eV in r²SCAN, on three oxides and TiCoSb, whose gaps reach 2.2 eV, it fell short of all 14 measured coefficients, typically by a third."}, "notes": ["BoltzTraP2 interpolated the bands from 286 k-points that symmetry leaves distinct, and misses further points near the edges by about 1 meV.", "Each mass is that of one parabolic band with as many electrons and the same conductivity or Seebeck coefficient.", "The values without an axis are for grains of all orientations side by side. In so low a symmetry the axes are the conductivity's principal ones, which are found anew at each doping and temperature.", "While one sign of carrier conducts, the coefficient depends on how the relaxation time changes with energy, and not on its length. The second set of values has scattering in proportion to the density of states, which in doped crystals missed measurements by more, nearly always falling short, and sometimes had the wrong sign.", "Doping only moves the Fermi level in the static crystal's bands, which is crude at 10²¹ per cm³. Phonon drag and polarons are left out, and whether the crystal can be so doped or so heated isn't calculated.", "The remaining notes are on the crystal's structure and ground state.", "The gap in r²SCAN+rVV10 is typically 20 to 30% too narrow, by our tests.", "With spin–orbit coupling a gap in r²SCAN+rVV10 is usually too narrow, so it needn't be nearer the real one than the gap without."], "caution": "Some of these results are doubtful; see the notes after them.", "values": {"net_doping_per_cm3": [1e+18, 1e+19, 1e+20, 1e+21], "seebeck_coefficient_microvolt_per_K": {"300 K": [-270, -106, -43, null], "600 K": [-368, -186, -95, null], "900 K": [-454, -268, -148, null]}, "seebeck_coefficient_with_scattering_by_density_of_states_microvolt_per_K": {"300 K": [-216, -64, 32, null], "600 K": [-302, -120, 16, null], "900 K": [-363, -173, -16, null]}, "seebeck_coefficient_by_axis_microvolt_per_K": {"best conducting": {"300 K": [-272, -108, -51, null], "600 K": [-374, -193, -113, null], "900 K": [-471, -286, -173, null]}, "second": {"300 K": [-270, -105, -41, null], "600 K": [-366, -183, -85, null], "900 K": [-445, -258, -130, null]}, "third": {"300 K": [-270, -105, -35, null], "600 K": [-365, -182, -76, null], "900 K": [-441, -253, -124, null]}}, "conductivity_over_relaxation_time_1e18_per_ohm_m_s": {"300 K": [0.15, 1.4, 8.7, null], "600 K": [0.13, 1.2, 7.9, null], "900 K": [0.1, 0.97, 6.7, null]}, "conductivity_over_relaxation_time_by_axis_1e18_per_ohm_m_s": {"best conducting": {"300 K": [0.17, 1.6, 11, null], "600 K": [0.15, 1.4, 10, null], "900 K": [0.12, 1.2, 9.0, null]}, "second": {"300 K": [0.14, 1.3, 7.7, null], "600 K": [0.12, 1.1, 6.9, null], "900 K": [0.093, 0.87, 5.7, null]}, "third": {"300 K": [0.14, 1.3, 7.5, null], "600 K": [0.12, 1.1, 6.6, null], "900 K": [0.092, 0.86, 5.4, null]}}, "undoped_seebeck_coefficient_microvolt_per_K": {"900 K": -469}, "undoped_seebeck_coefficient_with_scattering_by_density_of_states_microvolt_per_K": {"900 K": -825}, "undoped_seebeck_coefficient_by_axis_microvolt_per_K": {"best conducting": {"900 K": -513}, "second": {"900 K": -406}, "third": {"900 K": -478}}, "undoped_conductivity_over_relaxation_time_1e18_per_ohm_m_s": {"900 K": 0.00041}, "undoped_conductivity_over_relaxation_time_by_axis_1e18_per_ohm_m_s": {"best conducting": {"900 K": 0.00048}, "second": {"900 K": 0.00038}, "third": {"900 K": 0.00037}}, "undoped_carriers_of_each_sign_per_cm3": {"900 K": 3100000000000000.0}, "fermi_level_above_the_conduction_band_bottom_eV": {"300 K": [-0.01, 0.09, 0.32, null], "600 K": [-0.09, 0.05, 0.28, null], "900 K": [-0.2, -0.01, 0.22, null]}, "conductivity_mass_in_electron_masses": {"300 K": [0.19, 0.2, 0.33, null], "600 K": [0.22, 0.23, 0.36, null], "900 K": [0.27, 0.29, 0.42, null]}, "seebeck_mass_in_electron_masses": {"300 K": [0.17, 0.18, 0.31, null], "600 K": [0.19, 0.2, 0.36, null], "900 K": [0.25, 0.26, 0.43, null]}, "highest_power_factor_over_relaxation_time_1e10_W_per_m_K2_s": {"300 K": 4.2, "600 K": 14, "900 K": 24}, "doping_at_that_power_factor_per_cm3": {"300 K": 4e+20, "600 K": 6e+20, "900 K": 7e+20}, "seebeck_coefficient_at_that_power_factor_microvolt_per_K": {"300 K": -46, "600 K": -73, "900 K": -100}, "with_a_coefficient_of_at_least_100_microvolt_per_K": {"highest_power_factor_over_relaxation_time_1e10_W_per_m_K2_s": {"300 K": 1.6, "600 K": 5.6}, "doping_at_that_power_factor_per_cm3": {"300 K": 6e+18, "600 K": 6e+19}, "seebeck_coefficient_at_that_power_factor_microvolt_per_K": {"300 K": -136, "600 K": -100}}, "gap_of_these_bands_eV": 1.51}, "structure": {"cell": {"a": 7.917, "b": 13.709, "c": 7.936, "beta": 109.59}, "sites": [["Mg", "4a", 0, 0.0827, 0], ["Mg", "4a", 0.0044, 0.2496, 0.5006], ["Hg", "4a", 0.0025, 0.4159, 0.9991], ["Te", "4a", 0.3739, 0.0854, 0.1207], ["Te", "4a", 0.3771, 0.253, 0.6286], ["Te", "4a", 0.3832, 0.4161, 0.128]], "relaxed_in": "r²SCAN+rVV10", "starting_structure": "a calculated one from the Alexandria database"}, "ground_state": {"method": "r²SCAN+rVV10", "program": "dft", "energy_above_hull_meV_per_atom": 12, "magnetic_order": "none"}, "notes_on_the_results": {"notes": ["The bands have a gap of 1.51 eV, against a gap of 1.75 eV without spin–orbit coupling.", "Within 0.3 eV of their bottom, the conduction bands have minima at Γ (one valley).", "The undoped values hang on the gap, and the coefficient above all on the assumption that electrons and holes have the same relaxation time. At 900 K they hold only for a perfect crystal, since a real one's defects can outnumber so few carriers. At 900 K the coefficient can be tens of μV/K off, since the sums count no state over 18 kT from the Fermi level. At 300 and 600 K the gap is too wide for the sums to give them.", "A null Seebeck coefficient at one doping is where the Fermi level would lie over 0.5 eV beyond the gap, which wasn't calculated.", "The highest power factor is sought among the dopings of 10¹⁷ to 10²¹ per cm³ that give the coefficient the carriers' own sign, and leave the Fermi level within 0.5 eV of the gap. At 300 and 600 K its coefficient is under 100 μV/K in size, so the carriers' own conduction of heat would leave a poor thermoelectric."]}, "run_times": {"this_property": ["r²SCAN single point, 2 runs (12 atoms): 13 s (3×3×3 k-mesh) and 30 s (96 k-points) on 4 vCPUs (AMD EPYC).", "r²SCAN single point with band energies (12 atoms, 3×3×3 k-mesh, bands at 80 k-points): 18 s on 16 vCPUs (AMD EPYC).", "r²SCAN single point with band energies, 3 runs (12 atoms, 3×3×3 k-mesh): from 15 s (bands at 8 k-points) to 20 s (bands at 19 k-points) on 4 vCPUs (AMD EPYC), summing to 51 s.", "r²SCAN+SOC single point with band energies, 4 runs (12 atoms, 3×3×3 k-mesh): from 17 s (bands at 5 k-points) to 1.9 min (bands at 162 k-points) on 16 vCPUs (AMD EPYC), summing to 4.2 min.", "BoltzTraP2, band interpolation and Boltzmann transport (12 atoms, 16 bands, 286 irreducible k-points): 15 s on 4 vCPUs (AMD EPYC).", "BoltzTraP2, band interpolation and search for valleys (12 atoms, 16 bands, 286 irreducible k-points): 9 s on 4 vCPUs (AMD EPYC).", "Together these used 80 vCPU-minutes."]}}